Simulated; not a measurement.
{"formula": "HfZrSb", "space_group": "P4/nmm", "property": "Bader charges", "method": {"name": "r²SCAN, with Bader's analysis of the density", "program": "our DFT code", "known_error": "In our tests on over 100 crystals, our DFT code's and VASP's mean charges of an element differed by 0.01 e in the median, and by about 0.3 e at most, in perchlorates, where our DFT code's match a calculation with all the electrons."}, "notes": ["A Bader charge is not an oxidation state: in a salt it's usually smaller, and in an alloy it also counts how the atoms share the space.", "Our own script averages the atoms' charges, and gives any maximum of the density on a bond between two like atoms of a non-metal or metalloid to those atoms.", "Electrons between the atoms, as in an electride, count as an atom's unless the density has a maximum there.", "The values leave out spin–orbit coupling."], "values": {"mean_charges_e": {"Hf": 0.61, "Zr": 1.22, "Sb": -1.83}, "mean_basin_volumes_Å3": {"Hf": 18.1, "Zr": 17.9, "Sb": 30.9}}, "structure": {"origin_choice": 2, "cell": {"a": 4.079, "c": 8.041}, "sites": [["Hf", "2a", 0.75, 0.25, 0], ["Zr", "2c", 0.25, 0.25, 0.3636], ["Sb", "2c", 0.25, 0.25, 0.7301]], "relaxed_in": "r²SCAN", "starting_structure": "a calculated one from the Alexandria database"}, "ground_state": {"method": "r²SCAN", "program": "our DFT code", "energy_above_hull_meV_per_atom": 15, "magnetic_order": "none"}, "notes_on_the_results": {"notes": ["The remaining notes are on the crystal's structure and ground state.", "Another structure of this formula, one from Alexandria in space group Pnma, lies 11 meV per atom below the crystal."]}, "run_times": {"this_property": ["Our DFT code, r²SCAN single point with Bader charges (6 atoms, 648 k-points): 18 s on 4 vCPUs (Intel Xeon)."]}}